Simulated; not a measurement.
{"formula": "K2Pb(BO3)2", "space_group": "R-3m", "property": "band gap", "method": {"name": "HSE06, without phonons or spin–orbit coupling, but for the values that name the coupling", "program": "dft", "known_error": "In our tests on 150 semiconductors to which it gave 1 to 4 eV, HSE06 missed the measured gap by 0.3 eV on average, and was up to about 1 eV too narrow in ionic ones."}, "notes": ["The change that spin–orbit coupling makes to the gap is from HSE06 made self-consistent with it."], "structure": {"cell": {"a": 5.296, "c": 17.942}, "sites": [["K", "6c", 0, 0, 0.2064], ["Pb", "3a", 0, 0, 0], ["B", "6c", 0, 0, 0.4039], ["O", "18h", 0.1502, 0.8498, 0.5918]], "relaxed_in": "r²SCAN", "starting_structure": "a calculated one, made by putting other elements into a structure from the Materials Project or the Crystallography Open Database and relaxing it with the learned potential PET-OMat"}, "values": {"band_gap_eV": 2.06, "gap_type": "direct", "valence_top_at": "Γ", "conduction_bottom_at": "Γ", "least_direct_gap_eV": 2.06, "band_gap_with_spin_orbit_eV": 2.09, "least_direct_gap_with_spin_orbit_eV": 2.09}, "ground_state": {"method": "r²SCAN", "program": "dft", "energy_above_hull_meV_per_atom": 35, "band_gap_eV": 0.93, "band_gap_with_spin_orbit_eV": 0.96, "magnetic_order": "none"}, "run_times": {"this_property": ["HSE06 single point, 2 runs (11 atoms): 5 s (25 k-points) and 10 s (100 k-points) on 16 vCPUs (Intel Xeon).", "HSE06+SOC single point (11 atoms, 25 k-points): 26 s on 16 vCPUs (Intel Xeon).", "Together these used 11 vCPU-minutes."]}}